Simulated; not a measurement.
{"material": "amorphous Al₀.₈P₀.₂O₁.₇ on Si", "family": "amorphous insulators on silicon, germanium and other cubic channels", "design": {"channel": "Si", "host": "Al", "guest": "P", "share": 0.2, "nitrogen": 0}, "what": "one cell of amorphous Al₀.₈P₀.₂O₁.₇", "formula": "Al35O75P9", "method": "Quenched from the melt with the learned potential PET-MAD, which also gave the vibrations, and relaxed with its cell in r²SCAN (our DFT code). The gap with vibrations is from one snapshot, so its difference from the gap at rest is noisy. A gap is at Γ. It passes over one filled level for every 20 anions, and up to as many empty ones that are spread over fewer than ten atoms. Our DFT code is version 0.2.0, and VASP is version 6.6.1, in our patched build r10. PET-MAD gives forces in two ways, as the gradient of its energy and by a quicker direct prediction, which needn't agree with it. This cell was quenched with the gradient, and the glasses in the method's own check against measurements with the direct forces. The optical permittivity is from r²SCAN in VASP.", "check_against_measurements": {"summary": "This method failed its check, against internal photoemission from one group on 12 channels and photoemission from seven groups on silicon. Between channels, a change in the insulator's conduction edge over the channel's valence edge was 0.68 eV off (root mean square), where 0.5 was allowed and predicting no change gives 0.70. A change of insulator was 0.69 eV off for electrons, against 0.64, and 0.87 for holes, against 0.92. Without silica, both were about twice as far off as predicting no change. Against internal photoemission, the conduction edges of insulators other than silica lay 0.5 eV too low on silicon, on average, and 0.5 eV too high on germanium. Barriers for holes were 0.7 eV too high on average, and Al₂O₃'s and HfO₂'s on silicon 0.9 to 2.3 eV too high. Nine of the alloy channels weren't compared, SiGe among them. The channel's gap, which the barrier for electrons subtracts, is unchecked, as are the density, the permittivity and the bonds.", "properties": {}}, "caveats": ["By our own rule, a cell is partly crystallised if its cations' strongest Bragg peak is over half a perfect crystal's. Glassy ones have 0.15 to 0.4 of it, and some lie between.", "The hybrid's gaps of these glasses can miss those of real films by about 2 eV either way. Silica's is 9.9 eV against a measured 8.9 (Afanas'ev and Stesmans, 2000)."], "quench_ps": 14.1, "partly_crystallised": false, "density_g_cm3": 2.49, "optical_permittivity_zz": 2.332, "gap_ev": {"r2scan": 4.284, "hse06": 5.356, "dielectric_dependent_pbe0": 7.916, "dielectric_dependent_pbe0_with_vibrations": 7.814}, "cations": {"Al": {"anions_around": 4.229, "median_bond_angstrom": 1.788}, "P": {"anions_around": 4.0, "median_bond_angstrom": 1.53}}, "largest_force_left_ev_angstrom": 0.044, "structure_from_learned_potential": {"lattice_angstrom": [[11.767, 0.0, 0.0], [0.0, 11.767, 0.0], [0.0, 0.0, 11.767]], "sites_fractional": [["O", 0.7922, 0.2193, 0.571], ["Al", 0.2669, 0.5023, 0.3315], ["O", 0.0543, 0.4436, 0.0356], ["O", 0.9103, 0.5849, 0.7318], ["Al", 0.6156, 0.5907, 0.0796], ["O", 0.2564, 0.0335, 0.1439], ["Al", 0.9074, 0.9395, 0.5774], ["O", 0.2174, 0.0113, 0.3844], ["O", 0.4947, 0.0016, 0.6748], ["Al", 0.4755, 0.6086, 0.3041], ["O", 0.1221, 0.7895, 0.0268], ["O", 0.6898, 0.2643, 0.2377], ["O", 0.6374, 0.4933, 0.516], ["O", 0.0156, 0.0228, 0.2279], ["O", 0.4083, 0.5001, 0.3677], ["O", 0.1927, 0.3669, 0.3752], ["O", 0.1209, 0.2499, 0.1783], ["O", 0.5207, 0.5428, 0.7275], ["Al", 0.6345, 0.2998, 0.0996], ["Al", 0.8795, 0.9683, 0.2984], ["O", 0.3542, 0.7288, 0.6787], ["O", 0.5455, 0.6542, 0.9577], ["O", 0.8687, 0.892, 0.4271], ["O", 0.431, 0.4375, 0.9604], ["O", 0.2656, 0.9537, 0.6351], ["Al", 0.4994, 0.6895, 0.6656], ["P", 0.1413, 0.5147, 0.9687], ["O", 0.9841, 0.3813, 0.7412], ["Al", 0.427, 0.4339, 0.1204], ["Al", 0.1301, 0.4144, 0.501], ["O", 0.6444, 0.9867, 0.8713], ["Al", 0.2368, 0.6478, 0.7659], ["O", 0.4826, 0.2926, 0.1242], ["Al", 0.2356, 0.2941, 0.2584], ["Al", 0.5127, 0.8644, 0.3533], ["O", 0.6571, 0.1779, 0.0212], ["O", 0.2035, 0.3367, 0.6214], ["Al", 0.3742, 0.9423, 0.1322], ["O", 0.4036, 0.3975, 0.5842], ["P", 0.7012, 0.833, 0.1691], ["O", 0.0234, 0.2959, 0.5298], ["O", 0.2159, 0.5846, 0.0481], ["O", 0.6205, 0.6116, 0.3398], ["Al", 0.1607, 0.9766, 0.2448], ["O", 0.8471, 0.4393, 0.5864], ["P", 0.516, 0.033, 0.552], ["O", 0.8836, 0.0551, 0.8892], ["Al", 0.5547, 0.9097, 0.7824], ["O", 0.6073, 0.3099, 0.6417], ["Al", 0.3838, 0.172, 0.1157], ["Al", 0.2649, 0.7542, 0.3441], ["O", 0.8027, 0.0968, 0.3191], ["O", 0.0402, 0.9884, 0.5455], ["O", 0.0002, 0.6758, 0.428], ["O", 0.8039, 0.9882, 0.6662], ["Al", 0.6089, 0.0423, 0.0104], ["Al", 0.2224, 0.7199, 0.122], ["O", 0.352, 0.6444, 0.8753], ["O", 0.9991, 0.7959, 0.85], ["O", 0.4609, 0.049, 0.0628], ["O", 0.649, 0.447, 0.0678], ["O", 0.882, 0.2164, 0.1659], ["Al", 0.0657, 0.2705, 0.6749], ["P", 0.6822, 0.206, 0.6355], ["O", 0.2937, 0.4131, 0.1884], ["O", 0.5488, 0.9287, 0.4826], ["O", 0.8573, 0.3015, 0.3588], ["P", 0.1058, 0.8412, 0.9092], ["O", 0.3425, 0.1897, 0.2681], ["O", 0.2036, 0.8349, 0.232], ["Al", 0.1173, 0.6633, 0.5163], ["Al", 0.4243, 0.7553, 0.9452], ["Al", 0.0115, 0.1524, 0.1413], ["O", 0.0431, 0.509, 0.5847], ["O", 0.4187, 0.7485, 0.3408], ["O", 0.3548, 0.3083, 0.7687], ["O", 0.0485, 0.1812, 0.9981], ["O", 0.6181, 0.1184, 0.5522], ["O", 0.2014, 0.55, 0.4638], ["Al", 0.3525, 0.0712, 0.3582], ["Al", 0.8844, 0.7456, 0.4743], ["O", 0.6977, 0.1667, 0.755], ["Al", 0.3153, 0.8652, 0.7362], ["P", 0.8055, 0.2195, 0.2714], ["O", 0.6374, 0.8377, 0.2831], ["O", 0.204, 0.4011, 0.9228], ["O", 0.6407, 0.9129, 0.086], ["P", 0.943, 0.4797, 0.6653], ["O", 0.4282, 0.9642, 0.2788], ["O", 0.6995, 0.71, 0.1253], ["O", 0.9169, 0.7911, 0.616], ["O", 0.4198, 0.0946, 0.4901], ["O", 0.3612, 0.8007, 0.0753], ["O", 0.2442, 0.635, 0.2553], ["O", 0.2104, 0.8045, 0.8337], ["O", 0.4228, 0.8782, 0.8531], ["Al", 0.0229, 0.0919, 0.8775], ["Al", 0.1744, 0.9389, 0.5218], ["Al", 0.1354, 0.3008, 0.0311], ["Al", 0.5442, 0.4391, 0.616], ["O", 0.1072, 0.9696, 0.9144], ["O", 0.2903, 0.2369, 0.0146], ["O", 0.1974, 0.7921, 0.4692], ["O", 0.822, 0.8764, 0.1927], ["O", 0.5472, 0.6801, 0.5241], ["O", 0.0793, 0.1606, 0.7622], ["O", 0.2811, 0.5046, 0.7219], ["Al", 0.8779, 0.3173, 0.5033], ["Al", 0.4704, 0.5531, 0.8716], ["O", 0.7594, 0.6673, 0.4865], ["O", 0.4847, 0.57, 0.1586], ["Al", 0.7736, 0.0415, 0.7988], ["P", 0.3127, 0.39, 0.6749], ["Al", 0.3365, 0.3341, 0.9124], ["Al", 0.9852, 0.7163, 0.7243], ["O", 0.1232, 0.6911, 0.6671], ["P", 0.6452, 0.6133, 0.4671], ["O", 0.5895, 0.7798, 0.7329], ["O", 0.1173, 0.5844, 0.8632]]}, "structure_after_r2scan": {"lattice_angstrom": [[11.842, -0.021, 0.169], [-0.021, 11.626, 0.037], [0.169, 0.037, 11.739]], "sites_fractional": [["O", 0.794, 0.2148, 0.5777], ["Al", 0.2671, 0.5041, 0.3304], ["O", 0.0548, 0.4414, 0.0353], ["O", 0.9099, 0.5824, 0.7405], ["Al", 0.6162, 0.5917, 0.0746], ["O", 0.2601, 0.0392, 0.145], ["Al", 0.9067, 0.9367, 0.581], ["O", 0.2158, 0.0179, 0.3874], ["O", 0.4921, 0.0062, 0.6769], ["Al", 0.4777, 0.6065, 0.3013], ["O", 0.1202, 0.7896, 0.0297], ["O", 0.6875, 0.2638, 0.2383], ["O", 0.6393, 0.4904, 0.5096], ["O", 0.0162, 0.0243, 0.2313], ["O", 0.4065, 0.4995, 0.3664], ["O", 0.1865, 0.3708, 0.3715], ["O", 0.1225, 0.2498, 0.1782], ["O", 0.5194, 0.5438, 0.7207], ["Al", 0.6339, 0.2965, 0.0987], ["Al", 0.8789, 0.9678, 0.3004], ["O", 0.355, 0.7324, 0.6753], ["O", 0.5455, 0.6552, 0.9534], ["O", 0.8721, 0.8926, 0.4307], ["O", 0.4345, 0.4348, 0.9552], ["O", 0.2672, 0.9574, 0.6341], ["Al", 0.4993, 0.6921, 0.6591], ["P", 0.1431, 0.5147, 0.9696], ["O", 0.9849, 0.378, 0.7435], ["Al", 0.4316, 0.4314, 0.1164], ["Al", 0.1286, 0.4168, 0.5012], ["O", 0.643, 0.9805, 0.8739], ["Al", 0.2384, 0.649, 0.7641], ["O", 0.4821, 0.2871, 0.1199], ["Al", 0.235, 0.2963, 0.2568], ["Al", 0.5116, 0.8649, 0.3546], ["O", 0.6626, 0.1742, 0.0219], ["O", 0.2027, 0.3366, 0.6179], ["Al", 0.371, 0.9384, 0.1367], ["O", 0.4048, 0.3942, 0.5799], ["P", 0.7044, 0.8321, 0.1714], ["O", 0.0217, 0.2953, 0.5303], ["O", 0.2142, 0.5855, 0.049], ["O", 0.622, 0.607, 0.3325], ["Al", 0.162, 0.9833, 0.2483], ["O", 0.8447, 0.4372, 0.5957], ["P", 0.5136, 0.0365, 0.5524], ["O", 0.8808, 0.0578, 0.8879], ["Al", 0.5542, 0.9112, 0.7807], ["O", 0.609, 0.3107, 0.644], ["Al", 0.3796, 0.1663, 0.1145], ["Al", 0.2674, 0.7567, 0.3431], ["O", 0.7999, 0.096, 0.3197], ["O", 0.0404, 0.9865, 0.5549], ["O", 0.0065, 0.679, 0.4265], ["O", 0.8011, 0.9842, 0.6693], ["Al", 0.6089, 0.0398, 0.0124], ["Al", 0.2207, 0.7208, 0.1226], ["O", 0.3537, 0.6427, 0.8717], ["O", 0.9996, 0.7938, 0.8537], ["O", 0.4614, 0.0434, 0.0636], ["O", 0.6463, 0.4454, 0.0658], ["O", 0.8844, 0.2236, 0.1716], ["Al", 0.0662, 0.2678, 0.6735], ["P", 0.6802, 0.2037, 0.6378], ["O", 0.2972, 0.4151, 0.1863], ["O", 0.5439, 0.9297, 0.4839], ["O", 0.8465, 0.3035, 0.3654], ["P", 0.1047, 0.8408, 0.9112], ["O", 0.3415, 0.193, 0.2693], ["O", 0.2109, 0.842, 0.2314], ["Al", 0.1187, 0.6657, 0.5172], ["Al", 0.4231, 0.7544, 0.9428], ["Al", 0.0109, 0.1555, 0.1449], ["O", 0.0383, 0.511, 0.5842], ["O", 0.4196, 0.747, 0.3386], ["O", 0.3502, 0.3058, 0.7647], ["O", 0.0469, 0.1816, 0.9999], ["O", 0.6182, 0.1199, 0.5503], ["O", 0.204, 0.5516, 0.467], ["Al", 0.3526, 0.0759, 0.3618], ["Al", 0.8876, 0.7433, 0.4738], ["O", 0.6879, 0.1604, 0.7572], ["Al", 0.3171, 0.8694, 0.7355], ["P", 0.8018, 0.2218, 0.2745], ["O", 0.6379, 0.8366, 0.2859], ["O", 0.2092, 0.4025, 0.9237], ["O", 0.6483, 0.9156, 0.0907], ["P", 0.9414, 0.4777, 0.6703], ["O", 0.4259, 0.9651, 0.2822], ["O", 0.7004, 0.7097, 0.1234], ["O", 0.9152, 0.7853, 0.6177], ["O", 0.4203, 0.1005, 0.4915], ["O", 0.3599, 0.7981, 0.0741], ["O", 0.2408, 0.6376, 0.256], ["O", 0.2104, 0.8062, 0.834], ["O", 0.4212, 0.8789, 0.8513], ["Al", 0.0201, 0.0929, 0.8794], ["Al", 0.1747, 0.9416, 0.5253], ["Al", 0.1381, 0.2989, 0.0296], ["Al", 0.5435, 0.4375, 0.611], ["O", 0.1029, 0.9703, 0.9169], ["O", 0.2904, 0.234, 0.0127], ["O", 0.2, 0.7957, 0.4694], ["O", 0.8249, 0.8727, 0.1963], ["O", 0.5521, 0.6817, 0.5173], ["O", 0.0824, 0.1592, 0.7632], ["O", 0.2802, 0.5051, 0.7163], ["Al", 0.8766, 0.3168, 0.5077], ["Al", 0.4733, 0.5532, 0.8672], ["O", 0.7627, 0.6641, 0.4735], ["O", 0.485, 0.5706, 0.1552], ["Al", 0.7712, 0.0394, 0.8016], ["P", 0.3115, 0.389, 0.6707], ["Al", 0.3391, 0.3317, 0.9095], ["Al", 0.9855, 0.7148, 0.7276], ["O", 0.1236, 0.6921, 0.6681], ["P", 0.6479, 0.6115, 0.4587], ["O", 0.5881, 0.7819, 0.7261], ["O", 0.1199, 0.585, 0.864]]}, "run_times": ["r²SCAN and HSE06 on the channel's crystal in our DFT code (8 atoms): 26 s on 16 vCPUs (Intel Xeon).", "melt and quench of the insulator on the channel with PET-MAD, 10 runs (239 atoms): 562 to 1,714 s each on 16 vCPUs (AMD EPYC, Intel Xeon).", "r²SCAN relaxation of the stack in our DFT code, 10 runs (239 atoms): 91 to 303 s each on 16 vCPUs (AMD EPYC, Intel Xeon).", "melt, quench and vibrations of the glass with PET-MAD, on its energy's gradient, 6 runs (119 atoms): 1,978 to 2,913 s each on 4 vCPUs (Intel Xeon).", "r²SCAN relaxation of the glass in our DFT code, 6 runs (119 atoms): 115 to 256 s each on 16 vCPUs (AMD EPYC).", "levels of the glass in our DFT code, once with HSE06 and twice with dielectric-dependent PBE0, 6 runs (119 atoms): 164 to 231 s each on 16 vCPUs (AMD EPYC)."]}